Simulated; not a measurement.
{"formula": "CsPtNpS3", "space_group": "Cmcm", "property": "band gap", "method": {"name": "HSE06, without phonons or spin–orbit coupling", "program": "dft", "known_error": "In our tests HSE06 left no gap in two magnets that are measured to have one of about 1 eV or more."}, "notes": ["The calculation keeps the crystal's symmetry, so it could miss a gap that needs orbitals or charges to order, or atoms to pair.", "Spin–orbit coupling, which is left out, can open a gap in a partly filled 4d or 5d shell.", "The remaining notes are on the crystal's structure and ground state.", "A partly filled 5f shell has several states in r²SCAN, and a calculation can end in one that is up to 0.1 eV per atom above the lowest, with another gap and another ranking of the magnetic orders.", "The ground state's moments on neptunium are the spins alone, without the orbital moments that spin–orbit coupling brings. The real moments on neptunium, and their order, may be quite different, or they may vanish.", "r²SCAN puts the filled 5f levels of neptunium too high and the empty ones too low, which can close a gap, and then makes its magnetic order unreliable.", "r²SCAN+rVV10 can give a metal moments that are too large, or that the real one lacks, and can choose the wrong order."], "caution": "The crystal's structure or ground state is in some doubt; see the notes after the results.", "values": {"band_gap_eV": 0.0}, "structure": {"cell": {"a": 3.871, "b": 15.357, "c": 10.334}, "sites": [["Cs", "4c", 0, 0.2589, 0.25], ["Pt", "4c", 0, 0.5355, 0.25], ["Np", "4a", 0, 0, 0], ["S", "4c", 0, 0.9475, 0.25], ["S", "8f", 0, 0.3802, 0.5503]], "relaxed_in": "r²SCAN+rVV10", "starting_structure": "a calculated one from the Alexandria database"}, "ground_state": {"method": "r²SCAN+rVV10", "program": "dft", "energy_above_hull_meV_per_atom": 84, "band_gap_eV": 0.0, "band_gap_with_spin_orbit_eV": 0.0, "magnetic_order": "ferromagnetic", "kind_of_order_is_decided_in_this_method": false}, "notes_on_the_results": {"notes": ["Neither spin has a gap at the Fermi level in HSE06.", "The remaining notes are on the crystal's structure and ground state.", "The magnetic order is undecided, since the lowest states are too close to rank with confidence.", "Spin–orbit coupling takes the ground state's density of states at the Fermi level from 0.31 to 0.38 per eV per atom."]}, "run_times": {"this_property": ["HSE06 single point with band energies (12 atoms, 81 k-points, bands at 10 k-points, spin-polarised): 27 min on 16 vCPUs (Intel Xeon).", "HSE06 single point with band energies, 2 runs (12 atoms, 81 k-points, bands at 10 k-points, spin-polarised): 13 to 19 min each on 32 vCPUs (Intel Xeon).", "PBEsol+U single point, 3 runs (12 atoms, 10 k-points, spin-polarised): 17 to 22 s each on 4 vCPUs (Intel Xeon), summing to 58 s.", "PBEsol+U search for the lowest filling of the orbitals (12 atoms, 10 k-points, spin-polarised, light settings): 33 s on 4 vCPUs (Intel Xeon).", "HSE06 single point with band energies, with its SCF unconverged, 2 runs (12 atoms, 81 k-points, bands at 10 k-points, spin-polarised): 2.9 to 4.5 min each on 32 vCPUs (Intel Xeon).", "Together these used 28 vCPU-hours."]}}